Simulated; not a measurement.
{"material": "amorphous SiO₂/largely crystalline HfO₂ with an oxide layer of 50% Be and 50% Ti", "family": "dipole layers between amorphous silica and largely crystalline hafnia", "design": {"dopant": "Ti", "codopant": "Be", "share": 50}, "added_cations_1e14_per_cm2": {"Be": 3.63, "Ti": 3.63}, "method": "Learned potentials made this structure. NEP89 quenched the two films, and PET-MAD relaxed them, and then, with every mass set to 25 u, melted the middle of the stack at 5000 K, held it at 3200 K for 4.5 ps, cooled it to 1400 K in 9 ps and then to 100 K, and relaxed it. r²SCAN at 500 eV (PAW, Γ point, dipole correction) then relaxed it for up to 12 steps, towards 0.12 eV/Å. Atoms tagged 0 stayed where the potentials put them, and those tagged 2 moved as one body. The undoped stacks' and crystalline oxides' values were calculated beforehand in the DFT code, with the same PAW files. A threshold shift is the vacuum step of a blank, which is the same stack with a layer of HfO₂, less this stack's.", "check_against_measurements": "This method missed its check: for six elements, differences between mean shifts were 0.32 V off, where 0.25 was allowed and predicting no change gives 0.44. That supports a large change's direction, and not its size. The other quantities are unchecked. No measured shift was compared for Be. Measured with Ti alone, in other stacks: about +0.25 V for 1 nm of its oxide (Maeng et al., Applied Physics Letters 96, 082905, 2010).", "limits": "There is no silicon channel, gate metal or fixed charge, and the layer was put at the interface by hand. The potentials have no explicit long-range electrostatics. PET-MAD's energies favour large dipoles more than r²SCAN's do, so it probably exaggerates differences between layers. The slab's free faces can set its gap. The melt's height is fixed by an assumed volume for each oxide, which the added thickness mostly repeats.", "note": "This is one small glass. Its step scatters from glass to glass by 0.6 to 1.2 V, depending on the layer, so only the mean of many is a prediction. A state's shares are as the DFT code divides it among the atoms, and another division would give other shares.", "zero_of_the_shifts": "The blank only adds HfO₂ to HfO₂, which should shift nothing, yet its vacuum step lies 0.26 ± 0.05 V from that of the stack with no layer, for an unknown cause. So the zero of these shifts is unsure by about that much, and those from the blank were mostly more negative than the measured ones.", "threshold_shift_of_all_cells_V": {"mean": 0.081, "standard_error": 0.068, "cells": 128, "mean_from_the_stack_with_no_layer": 0.345}, "r2SCAN": {"vacuum_step_hafnia_less_silica_eV": -1.69, "slab_gap_eV": 3.801, "highest_filled_state_shares": {"Si": 0.0, "O": 0.94, "Hf": 0.03, "Ti": 0.02, "Be": 0.01}, "lowest_empty_state_shares": {"Si": 0.0, "O": 0.21, "Hf": 0.06, "Ti": 0.73, "Be": 0.0}, "threshold_shift_V": -0.093, "largest_force_left_eV_per_angstrom": 0.09, "dopants": {"Be": {"effective_coordination_number": 3.36, "oxygen_bond_angstrom": 1.635, "share_of_its_oxygens_on_Si": 0.2, "share_of_its_oxygens_on_Hf": 0.8}, "Ti": {"effective_coordination_number": 4.07, "oxygen_bond_angstrom": 1.833, "share_of_its_oxygens_on_Si": 0.4, "share_of_its_oxygens_on_Hf": 0.53}}, "Si_O_Si_bridges": 43, "oxygens_on_one_Si": 10, "O_O_bonds": 0}, "structure_from_the_learned_potentials": {"cell_angstrom": [10.5, 10.5, 28.0], "elements": "Si Si Si O O Si O Si O O O O O Si O Si O Si O O O Si O O Si O O O O O Si Si Si O Si Si O Si O O O O Si O Si O O O O O Si Si O O O Si Si O O O Si O O Si O O O O O O O O O O Hf O Hf Hf Hf O O Hf O O O O O O Hf Hf O Hf Hf O O Hf Hf O O Hf Hf Hf O O O Hf O Hf O Hf Hf O O O O O Hf O O Hf O O O O O O O O O O Hf O O O O O Hf O O Hf O O O Hf Ti O O O O Ti O O Be Ti O Be O O O Be Ti O Be O", "tags": "01111111100001010101110111110010001100111110011111000000000100001001011121112222112112211221212212122121211122121112112211112121121122212122222111111111111111111111", "positions_angstrom": [[6.223, 4.49, 6.393], [6.062, 4.29, 9.439], [8.418, 2.771, 10.497], [3.936, 2.939, 12.482], [8.849, 7.996, 12.794], [1.39, 5.598, 10.71], [0.721, 5.112, 9.318], [9.986, 9.055, 12.415], [0.019, 8.575, 10.981], [4.187, 0.811, 5.742], [7.568, 8.087, 5.844], [6.368, 3.982, 7.921], [7.666, 4.291, 5.645], [4.923, 6.905, 12.368], [9.73, 7.758, 7.325], [6.158, 10.252, 12.08], [4.166, 2.169, 7.936], [10.006, 5.388, 13.354], [9.373, 4.705, 7.579], [0.495, 5.713, 12.079], [2.862, 9.625, 15.226], [3.416, 0.098, 11.499], [4.89, 8.663, 6.197], [8.729, 2.632, 12.066], [7.821, 6.89, 12.247], [5.58, 5.803, 9.392], [7.538, 7.024, 10.652], [6.718, 9.757, 10.598], [3.679, 10.112, 8.036], [10.27, 10.38, 7.052], [7.375, 10.494, 9.275], [9.988, 9.17, 8.066], [6.169, 7.696, 6.653], [6.127, 0.39, 8.218], [6.16, 7.235, 9.78], [4.048, 4.103, 11.397], [9.416, 6.224, 5.295], [9.2, 7.764, 5.79], [9.815, 3.123, 9.828], [2.578, 4.568, 10.988], [3.786, 7.264, 13.442], [8.198, 1.672, 14.673], [1.404, 8.541, 10.162], [8.571, 9.499, 8.743], [10.389, 3.931, 8.592], [5.037, 7.687, 10.913], [7.958, 1.411, 9.749], [7.395, 3.991, 10.281], [1.996, 7.052, 10.315], [4.251, 5.947, 16.358], [9.216, 4.729, 5.949], [3.746, 9.859, 6.416], [6.428, 7.874, 8.276], [5.076, 3.48, 5.787], [2.205, 9.547, 5.875], [0.645, 10.102, 5.719], [0.906, 2.618, 6.05], [0.977, 9.071, 8.687], [0.717, 1.18, 5.247], [4.852, 3.499, 10.139], [3.995, 2.358, 6.316], [5.842, 6.102, 6.354], [2.51, 2.918, 5.924], [4.596, 0.791, 8.699], [4.174, 0.882, 10.272], [0.59, 2.769, 7.67], [10.373, 3.712, 5.373], [2.454, 9.548, 10.797], [10.183, 8.895, 5.024], [4.622, 9.888, 12.311], [6.494, 1.337, 12.155], [6.416, 7.153, 13.073], [9.783, 4.685, 21.154], [10.103, 6.415, 14.686], [9.779, 1.681, 18.866], [2.847, 3.978, 17.985], [1.034, 0.55, 21.447], [6.283, 8.458, 22.544], [2.779, 3.212, 22.546], [6.283, 9.932, 21.154], [5.28, 3.711, 14.846], [8.494, 4.937, 17.61], [6.282, 1.96, 20.961], [0.718, 1.296, 14.91], [0.704, 3.062, 18.721], [4.531, 1.915, 22.919], [1.033, 1.92, 22.919], [0.12, 4.48, 16.74], [2.561, 1.968, 18.796], [9.783, 3.214, 22.546], [2.784, 9.935, 21.16], [6.554, 2.456, 15.706], [6.28, 3.211, 22.545], [5.564, 3.229, 17.411], [1.033, 7.168, 22.919], [9.786, 8.463, 22.548], [8.002, 9.885, 17.202], [2.783, 1.962, 20.96], [6.4, 0.813, 17.071], [4.533, 0.548, 21.445], [4.53, 5.797, 21.439], [4.433, 10.277, 16.604], [6.286, 7.209, 20.957], [1.835, 6.794, 16.47], [8.029, 1.916, 22.917], [6.294, 7.011, 18.722], [10.294, 3.933, 13.966], [9.96, 2.769, 15.509], [8.034, 7.166, 22.913], [1.032, 5.802, 21.443], [10.126, 7.558, 18.915], [1.029, 4.362, 22.972], [0.639, 9.089, 13.557], [6.564, 8.826, 18.085], [3.78, 8.486, 17.434], [4.531, 4.357, 22.967], [2.696, 7.058, 18.438], [9.303, 1.235, 16.983], [9.789, 1.965, 20.962], [2.784, 8.461, 22.546], [6.842, 5.873, 17.216], [1.002, 5.784, 19.058], [9.444, 0.055, 12.292], [7.911, 0.715, 19.304], [8.031, 4.358, 22.968], [8.18, 6.227, 19.325], [9.785, 9.935, 21.159], [2.553, 0.773, 12.729], [1.03, 0.705, 19.344], [6.282, 4.682, 21.154], [6.375, 2.006, 18.887], [8.134, 3.734, 16.02], [4.534, 7.164, 22.912], [2.782, 7.212, 20.959], [9.794, 7.214, 20.96], [4.491, 6.268, 19.258], [8.032, 5.797, 21.441], [9.386, 9.253, 18.348], [2.78, 4.685, 21.157], [8.033, 0.547, 21.446], [4.535, 9.605, 22.971], [8.031, 9.607, 22.971], [1.035, 9.611, 22.976], [3.586, 7.621, 15.406], [8.169, 1.171, 12.935], [2.852, 3.459, 15.34], [8.493, 5.506, 12.737], [8.157, 3.27, 18.758], [4.559, 1.153, 19.295], [3.931, 2.575, 14.223], [3.027, 1.042, 17.159], [8.125, 8.609, 15.565], [9.142, 7.396, 15.595], [1.638, 10.48, 14.161], [4.905, 1.193, 15.018], [1.147, 4.414, 18.113], [9.615, 6.78, 17.02], [1.374, 8.362, 18.982], [4.872, 5.324, 12.058], [0.425, 6.05, 16.156], [4.059, 4.215, 16.579], [7.011, 9.786, 13.378], [6.749, 8.802, 14.59], [5.366, 8.766, 15.357]]}, "structure_after_r2SCAN": {"cell_angstrom": [10.5, 10.5, 28.0], "elements": "Si Si Si O O Si O Si O O O O O Si O Si O Si O O O Si O O Si O O O O O Si Si Si O Si Si O Si O O O O Si O Si O O O O O Si Si O O O Si Si O O O Si O O Si O O O O O O O O O O Hf O Hf Hf Hf O O Hf O O O O O O Hf Hf O Hf Hf O O Hf Hf O O Hf Hf Hf O O O Hf O Hf O Hf Hf O O O O O Hf O O Hf O O O O O O O O O O Hf O O O O O Hf O O Hf O O O Hf Ti O O O O Ti O O Be Ti O Be O O O Be Ti O Be O", "tags": "01111111100001010101110111110010001100111110011111000000000100001001011121112222112112211221212212122121211122121112112211112121121122212122222111111111111111111111", "positions_angstrom": [[6.223, 4.49, 6.393], [6.063, 4.288, 9.435], [8.416, 2.775, 10.493], [3.979, 2.907, 12.442], [8.926, 7.988, 12.765], [1.459, 5.61, 10.637], [0.796, 5.08, 9.266], [10.098, 9.027, 12.415], [0.128, 8.513, 10.999], [4.187, 0.811, 5.742], [7.568, 8.087, 5.844], [6.368, 3.982, 7.921], [7.666, 4.291, 5.645], [5.012, 6.89, 12.333], [9.73, 7.758, 7.325], [6.225, 10.266, 12.068], [4.166, 2.169, 7.936], [10.117, 5.392, 13.266], [9.373, 4.705, 7.579], [0.536, 5.775, 11.972], [3.066, 9.644, 15.198], [3.49, 0.061, 11.484], [4.89, 8.663, 6.197], [8.778, 2.618, 12.048], [7.907, 6.873, 12.21], [5.604, 5.804, 9.392], [7.609, 7.006, 10.617], [6.757, 9.767, 10.586], [3.679, 10.112, 8.036], [10.27, 10.38, 7.052], [7.383, 10.506, 9.257], [9.988, 9.17, 8.066], [6.169, 7.696, 6.653], [6.127, 0.39, 8.218], [6.215, 7.224, 9.767], [4.087, 4.102, 11.392], [9.416, 6.224, 5.295], [9.2, 7.764, 5.79], [9.808, 3.166, 9.84], [2.618, 4.587, 11.022], [3.866, 7.28, 13.38], [8.414, 1.645, 14.622], [1.476, 8.524, 10.126], [8.571, 9.499, 8.743], [10.389, 3.931, 8.592], [5.105, 7.688, 10.896], [7.98, 1.422, 9.724], [7.372, 3.978, 10.309], [2.09, 7.04, 10.203], [4.501, 5.956, 16.195], [9.216, 4.729, 5.949], [3.746, 9.859, 6.416], [6.428, 7.874, 8.276], [5.076, 3.48, 5.787], [2.205, 9.547, 5.875], [0.645, 10.102, 5.719], [0.906, 2.618, 6.05], [0.977, 9.071, 8.687], [0.717, 1.18, 5.247], [4.836, 3.506, 10.101], [3.995, 2.358, 6.316], [5.842, 6.102, 6.354], [2.51, 2.918, 5.924], [4.596, 0.791, 8.699], [4.222, 0.88, 10.275], [0.59, 2.769, 7.67], [10.373, 3.712, 5.373], [2.533, 9.516, 10.775], [10.183, 8.895, 5.024], [4.699, 9.874, 12.309], [6.566, 1.346, 12.163], [6.506, 7.137, 13.034], [10.085, 4.744, 21.028], [10.272, 6.412, 14.588], [10.08, 1.712, 18.754], [3.119, 4.028, 17.89], [1.336, 0.609, 21.321], [6.585, 8.517, 22.418], [3.081, 3.27, 22.42], [6.585, 9.991, 21.029], [5.473, 3.693, 14.706], [8.734, 4.988, 17.475], [6.584, 2.018, 20.836], [0.934, 1.304, 14.869], [0.981, 3.089, 18.56], [4.833, 1.974, 22.793], [1.334, 1.979, 22.794], [0.362, 4.523, 16.619], [2.856, 2.014, 18.676], [10.084, 3.272, 22.421], [3.086, 9.994, 21.035], [6.776, 2.498, 15.588], [6.581, 3.269, 22.42], [5.825, 3.291, 17.292], [1.334, 7.227, 22.794], [10.088, 8.521, 22.422], [8.273, 9.959, 17.074], [3.085, 2.021, 20.835], [6.685, 0.883, 16.969], [4.834, 0.607, 21.32], [4.832, 5.855, 21.314], [4.732, 10.275, 16.552], [6.588, 7.267, 20.831], [2.067, 6.812, 16.381], [8.33, 1.974, 22.792], [6.57, 7.1, 18.592], [10.455, 3.929, 13.836], [10.191, 2.796, 15.409], [8.335, 7.224, 22.787], [1.334, 5.86, 21.318], [10.386, 7.605, 18.791], [1.33, 4.421, 22.847], [0.731, 9.056, 13.583], [6.783, 8.93, 17.941], [4.039, 8.483, 17.371], [4.833, 4.415, 22.842], [2.965, 7.081, 18.379], [9.574, 1.279, 16.883], [10.09, 2.023, 20.837], [3.085, 8.519, 22.42], [7.111, 5.978, 17.081], [1.271, 5.81, 18.943], [9.592, 0.038, 12.254], [8.198, 0.77, 19.184], [8.333, 4.416, 22.843], [8.454, 6.282, 19.196], [10.087, 9.994, 21.034], [2.637, 0.738, 12.707], [1.331, 0.748, 19.222], [6.584, 4.741, 21.028], [6.671, 2.07, 18.768], [8.358, 3.766, 15.911], [4.836, 7.222, 22.787], [3.083, 7.27, 20.834], [10.095, 7.273, 20.834], [4.8, 6.302, 19.145], [8.333, 5.856, 21.316], [9.623, 9.287, 18.235], [3.081, 4.743, 21.032], [8.334, 0.605, 21.321], [4.836, 9.664, 22.845], [8.333, 9.666, 22.846], [1.337, 9.669, 22.85], [3.763, 7.651, 15.33], [8.288, 1.126, 12.894], [3.053, 3.439, 15.283], [8.575, 5.492, 12.718], [8.425, 3.334, 18.646], [4.857, 1.197, 19.184], [4.117, 2.533, 14.174], [3.326, 1.068, 17.065], [8.343, 8.635, 15.469], [9.359, 7.425, 15.489], [1.791, 10.435, 14.152], [5.144, 1.173, 14.952], [1.411, 4.45, 17.98], [9.87, 6.832, 16.903], [1.633, 8.392, 18.875], [4.946, 5.302, 12.05], [0.649, 6.085, 16.049], [4.301, 4.24, 16.458], [7.142, 9.79, 13.318], [6.944, 8.792, 14.524], [5.571, 8.771, 15.28]]}, "run_times": ["melt and quench of 2 cells with the learned potential PET-MAD, 64 runs (164 atoms): 2,217 to 6,527 s each on 4 vCPUs (AMD EPYC, Intel Xeon).", "r²SCAN relaxation, 128 runs (164 atoms): 104 to 839 s each on 16 vCPUs (AMD EPYC, Intel Xeon).", "HSE06 single point, 4 runs (164 atoms): 380 to 562 s each on 16 vCPUs (AMD EPYC)."]}